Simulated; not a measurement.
{"formula": "LiInSiO4", "space_group": "Pnma", "property": "spin–orbit splittings at the band edges", "method": {"name": "r²SCAN with spin–orbit coupling", "program": "dft", "known_error": "In our tests on 11 semiconductors with no atom heavier than tellurium, r²SCAN's split-off energies were typically 5% under the measured ones (in Carrier and Wei, arXiv:cond-mat/0403409), while its gaps are usually too narrow, and its spin splittings have had only one test against measurement (Sakano et al., arXiv:1205.3005)."}, "notes": ["The bands, and so the gap, were made self-consistent with spin–orbit coupling, with no atom moved.", "The crystal has an inversion, which with time reversal keeps every level twofold, so no band's spins are split.", "Coordinates of k are in the reciprocal axes of the conventional cell.", "The remaining notes are on the crystal's structure and ground state.", "The gap in r²SCAN is typically 20 to 30% too narrow, by our tests."], "values": {"r²SCAN_gap_without_the_coupling_eV": 4.0, "r²SCAN_gap_with_the_coupling_eV": 4.0, "valence_top_at": "zone-boundary point k = (0.5, 0, 0)", "conduction_bottom_at": "Γ", "valence_spin_splitting_meV": 0, "valence_spin_splitting_coefficient_α_eV_Å": 0, "conduction_spin_splitting_meV": 0, "conduction_spin_splitting_coefficient_α_eV_Å": 0}, "structure": {"cell": {"a": 10.493, "b": 6.073, "c": 4.846}, "sites": [["Li", "4a", 0, 0, 0], ["In", "4c", 0.2246, 0.25, 0.4768], ["Si", "4c", 0.4119, 0.25, 0.922], ["O", "4c", 0.0543, 0.25, 0.7079], ["O", "4c", 0.4031, 0.25, 0.2531], ["O", "8d", 0.1626, 0.5414, 0.2703]], "relaxed_in": "r²SCAN", "starting_structure": "a measured one from the Crystallography Open Database"}, "ground_state": {"method": "r²SCAN", "program": "dft", "energy_above_hull_meV_per_atom": 0, "magnetic_order": "none"}, "notes_on_the_results": {"notes": ["Without the coupling, neither edge is a threefold level that lies clear of the other bands, so no split-off energy is given."]}, "run_times": {"this_property": ["r²SCAN+SOC single point with band energies (28 atoms, 36 k-points, with a search for the band edges over many further k-points): 19 s on 16 vCPUs (AMD EPYC)."]}}